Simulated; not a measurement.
{"formula": "CmCoH6", "space_group": "R-3m", "property": "refractive index and optical absorption", "method": {"name": "r²SCAN by independent particles, moved to HSE06's gap, without excitons, local fields, phonons or spin–orbit coupling", "program": "dft", "known_error": "We have no test on magnets, and in our tests on 54 other crystals with direct gaps over 1.2 eV, it missed the refractive index measured below the gap by 3% on average."}, "notes": ["In a magnet one shift for all transitions is crude, and those within an ion's own shell, which colour many such crystals, are missing. r²SCAN misplaces the f levels of Cm, so the transitions from or to them are unreliable.", "Spin–orbit coupling, which is left out, narrows the band gap by an estimated 0.16 eV, and may move the onsets by as much.", "The onsets share the error of HSE06's gap. We have no test on such magnets, and in our tests on four magnetic dioxides of actinides HSE06 missed the measured gap by 0.3 eV on average.", "Coordinates of k are in the reciprocal axes of the conventional cell.", "The remaining notes are on the crystal's structure and ground state.", "Nearly all the compounds of Cm from which the hull is built are copies of like elements' compounds, so a missing competing phase is likelier than usual.", "The gap in r²SCAN is typically 20 to 30% too narrow, by our tests.", "With spin–orbit coupling a gap in r²SCAN is usually too narrow, so it needn't be nearer the real one than the gap without.", "r²SCAN can choose the wrong magnetic order, or give one to a crystal that really has none."], "caution": "Some of these results are doubtful; see the notes after them.", "structure": {"cell": {"a": 4.378, "c": 11.18}, "sites": [["Cm", "3a", 0, 0, 0], ["Co", "3b", 0, 0, 0.5], ["H", "18h", 0.1671, 0.8329, 0.241]], "relaxed_in": "r²SCAN", "starting_structure": "a guess, made by putting other elements into another crystal's structure, with its cell estimated from like compounds, by learned potentials and a fit to DFT's volumes"}, "values": {"refractive_index_at_long_wavelengths": 2.63, "electronic_permittivity": 6.93, "refractive_index_at_589_nm": 2.84, "refractive_index_at_589_nm_by_polarisation": {"across c": 2.8, "along c": 2.92}, "birefringence_at_long_wavelengths": 0.076, "birefringence_at_589_nm": 0.12, "abbe_number": null, "onset_of_direct_absorption_at_1_per_μm_eV": 2.87, "onset_above_band_gap_eV": 1.09, "onset_of_direct_absorption_at_10_per_μm_eV": 2.94, "direct_absorption_at_589_nm_per_μm": 0, "efficiency_of_an_ideal_solar_cell_0.5_μm_thick_by_direct_absorption_percent": 3.4}, "ground_state": {"method": "r²SCAN", "program": "dft", "energy_above_hull_meV_per_atom": 0, "magnetic_order": "ferromagnetic", "kind_of_order_is_decided_in_this_method": false}, "notes_on_the_results": {"notes": ["Every transition is moved up by 0.81 eV, which makes the least direct gap 2.87 eV, as in HSE06. The band gap in HSE06 is 1.78 eV, and without phonons nothing is absorbed between the two.", "The transition across r²SCAN's least direct gap, at a point near k = (0, 0.34, 0.65), is allowed: its Kane energy 2|p|²/m is 1.13 eV, as a mean over polarisations (0.94 across c and 1.5 along c).", "Up to 10 eV, the mean ε₂, smoothed by 0.1 eV, has peaks of 7.3 at 4.3 eV and 7.9 at 5.4 eV.", "The mean index rises by 0.2286 from 656 to 486 nm, for an Abbe number of 8.1, which doesn't count, since with phonons the crystal would absorb some of that light across its indirect gap.", "Sunlight (AM1.5G) offers 20.1 mA/cm² above the band gap of 1.78 eV, of which a film 500 nm thick on a mirror, with no reflection at its front, absorbs 2.6 by direct transitions. With only the radiative loss of a perfect absorber with that gap, a film's efficiency would be 3.4%. With so indirect a gap a real film also absorbs with a phonon's help, as silicon does, and could be far more efficient.", "If this gap lies between the filled and the empty d levels of Co, HSE06 may overstate it, since in pyrite it sets such levels over 1 eV farther apart than GW does (Zhang and Jiang, 2021, Front. Chem. 9, 747972). The onsets would then be too high, and the index too low.", "The remaining notes are on the crystal's structure and ground state.", "The magnetic order is undecided, since the lowest states are too close to rank with confidence.", "The gap depends on the order: in r²SCAN and on the same k-points, another state, with opposed spins and no net moment, has a gap that is 0.67 eV wider."]}, "run_times": {"this_property": ["HSE06 single point with band energies (8 atoms, 5×5×5 k-mesh, bands at 2 k-points, spin-polarised): 26 s on 16 vCPUs (Intel Xeon).", "r²SCAN single point with independent-particle optics, 2 runs (8 atoms, 700 k-points, spin-polarised): 35 s (1 k-point for the optics, 28 empty bands) and 27 min (35 empty bands, k·p interpolation between the k-points) on 4 vCPUs (Intel Xeon).", "Together these used 2.0 vCPU-hours."]}}